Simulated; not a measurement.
{"formula": "Li3PO4", "space_group": "Pnma", "property": "spin–orbit splittings at the band edges", "method": {"name": "r²SCAN with spin–orbit coupling", "program": "dft", "known_error": "In our tests on 11 semiconductors with no atom heavier than tellurium, r²SCAN's split-off energies were typically 5% under the measured ones (in Carrier and Wei, arXiv:cond-mat/0403409), while its gaps are usually too narrow, and its spin splittings have had only one test against measurement (Sakano et al., arXiv:1205.3005)."}, "notes": ["The bands, and so the gap, were made self-consistent with spin–orbit coupling, with no atom moved.", "The crystal has an inversion, which with time reversal keeps every level twofold, so no band's spins are split.", "The remaining notes are on the crystal's structure and ground state.", "The gap in r²SCAN is typically 20 to 30% too narrow, by our tests."], "values": {"r²SCAN_gap_without_the_coupling_eV": 6.7, "r²SCAN_gap_with_the_coupling_eV": 6.7, "valence_top_at": "Γ", "conduction_bottom_at": "Γ", "valence_spin_splitting_meV": 0, "valence_spin_splitting_coefficient_α_eV_Å": 0, "conduction_spin_splitting_meV": 0, "conduction_spin_splitting_coefficient_α_eV_Å": 0}, "measured": ["Measured: band gap 8.0 eV (γ, single crystal).", "Measured: optical gap 8.16 eV (single crystal, 293 K, optical absorption edge at K = 100 cm-1)."], "structure": {"cell": {"a": 10.444, "b": 6.092, "c": 4.906}, "sites": [["Li", "4c", 0.076, 0.25, 0.2024], ["Li", "8d", 0.1639, 0.5018, 0.8033], ["P", "4c", 0.4118, 0.25, 0.8089], ["O", "4c", 0.051, 0.25, 0.7951], ["O", "4c", 0.4109, 0.25, 0.1241], ["O", "8d", 0.1586, 0.5428, 0.2053]], "relaxed_in": "r²SCAN", "starting_structure": "a measured one from the Crystallography Open Database"}, "ground_state": {"method": "r²SCAN", "program": "dft", "energy_above_hull_meV_per_atom": 0, "magnetic_order": "none"}, "notes_on_the_results": {"notes": ["Without the coupling, neither edge is a threefold level that lies clear of the other bands, so no split-off energy is given."]}, "run_times": {"this_property": ["r²SCAN+SOC single point with band energies (32 atoms, 36 k-points, with a search for the band edges over many further k-points): 20 s on 16 vCPUs (AMD EPYC)."]}}